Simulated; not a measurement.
{"formula": "TlBr", "space_group": "Pm-3m", "property": "band gap", "method": {"name": "HSE06, without phonons or spin–orbit coupling, but for the values that name the coupling", "program": "dft", "known_error": "In our tests on ten halides of Tl or Pb, HSE06 without spin–orbit coupling missed the measured gap by 0.3 eV on average, either way."}, "notes": ["The change that spin–orbit coupling makes to the gap is from HSE06 made self-consistent with it.", "In our tests on five halides of Tl or Pb, HSE06's gap with the coupling was 0.4 to 1.0 eV narrower than the measured one."], "values": {"band_gap_eV": 2.46, "gap_type": "direct", "valence_top_at": "X", "conduction_bottom_at": "X", "least_direct_gap_eV": 2.46, "band_gap_with_spin_orbit_eV": 1.79, "gap_type_with_spin_orbit": "indirect", "least_direct_gap_with_spin_orbit_eV": 2.25}, "measured": ["The measured band gap is 2.63 eV, an indirect gap, as the indirect exciton's energy, at an unstated temperature, from luminescence excitation spectra, on a single crystal, taken here to be of the form with space group Pm-3m (Shimizu et al., Journal of the Physical Society of Japan, 1974).", "The measured least direct gap is 3.05 eV, at an unstated temperature (quoted by Mir et al., Chemical Science, 2017).", "A measured gap includes the effects of vibrations and of spin–orbit coupling, which usually narrow it, and an optical one is lower again by the exciton's binding. Where the gap is indirect, a value that isn't said to be direct or indirect may be the lowest direct gap.", "Measured: band gap 2.68 eV (CsCl type, indirect).", "Measured: band gap 2.8 eV.", "Measured: smallest direct gap 3.05 eV (optical).", "Measured: smallest direct gap 3.02 eV (CsCl structure, 4.2 K, X6+ to X6-)."], "structure": {"cell": {"a": 3.946}, "sites": [["Tl", "1a", 0, 0, 0], ["Br", "1b", 0.5, 0.5, 0.5]], "relaxed_in": "r²SCAN+rVV10", "starting_structure": "a measured one from the Crystallography Open Database"}, "ground_state": {"method": "r²SCAN+rVV10", "program": "dft", "energy_above_hull_meV_per_atom": 0, "band_gap_eV": 2.17, "band_gap_with_spin_orbit_eV": 1.42, "magnetic_order": "none"}, "run_times": {"this_property": ["HSE06 single point with band energies, 2 runs (2 atoms, bands at 1 k-point): 4 s (54 k-points) and 5 s (128 k-points) on 16 vCPUs (Intel Xeon).", "HSE06+SOC single point with band energies (2 atoms, 54 k-points, bands at 1 k-point): 7 s on 16 vCPUs (Intel Xeon).", "Together these used 4.3 vCPU-minutes."]}}